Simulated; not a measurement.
{"formula": "CaAg4", "space_group": "I4/m", "property": "plasma frequency and Fermi velocity", "method": {"name": "r²SCAN", "program": "The DFT code and BoltzTraP2 26.3.1", "known_error": "In our tests on 28 metals, its plasma frequencies missed the measured ones by 13% in the median and were mostly too high, most of all in the magnets Fe and FeSn, at 1.7 and 2.6 times the measured."}, "notes": ["BoltzTraP2 interpolated the bands from 352 irreducible k-points. The sums over the Fermi surface are at 300 K, without spin–orbit coupling. The plasma frequency is Drude's, unscreened. All electrons are taken to have one mean free path λ, which isn't calculated. Correlations that make electrons heavier are left out."], "structure": {"cell": {"a": 6.652, "c": 4.436}, "sites": [["Ca", "2a", 0, 0, 0], ["Ag", "8h", 0.1949, 0.4179, 0]], "relaxed_in": "r²SCAN", "starting_structure": "a calculated one from the Alexandria database"}, "values": {"plasma_frequency_eV": 6.22, "rms_fermi_velocity_1e5_m_per_s": 9.27, "resistivity_times_mean_free_path_1e-16_ohm_m2": 12.2, "lowest_plasma_frequency_eV": 6.13, "highest_plasma_frequency_eV": 6.26, "resistivity_times_mean_free_path_along_best_axis_1e-16_ohm_m2": 12.0, "resistivity_times_mean_free_path_along_worst_axis_1e-16_ohm_m2": 12.8}, "ground_state": {"method": "r²SCAN", "program": "dft", "energy_above_hull_meV_per_atom": 45, "magnetic_order": "none"}, "notes_on_the_results": {"notes": ["The plasma frequency is 6.26 eV in the ab plane and 6.13 along c, with a root mean square of 6.22. On their own k-mesh, these sums have 0.34 states per eV and atom at the Fermi level.", "The resistivity times λ is 12.0 × 10⁻¹⁶ Ω m² in the ab plane and 12.8 along c, with a harmonic mean of 12.2."]}, "run_times": {"this_property": ["r²SCAN single point with band energies, 3 runs (5 atoms, 500 k-points): from 14 s (bands at 112 k-points) to 24 s (bands at 320 k-points) on 4 vCPUs (AMD EPYC), summing to 53 s.", "BoltzTraP2, band interpolation and Boltzmann transport, 2 runs (5 atoms, 4 bands): 8 s (112 irreducible k-points) and 8 s (352 irreducible k-points) on 4 vCPUs (AMD EPYC).", "Together these used 4.6 vCPU-minutes."]}}